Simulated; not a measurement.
{"formula": "BaPdAl2", "space_group": "Cmcm", "property": "plasma frequency and Fermi velocity", "method": {"name": "r²SCAN", "program": "The DFT code and BoltzTraP2 26.3.1", "known_error": "In our tests on 28 metals, its plasma frequencies missed the measured ones by 13% in the median and were mostly too high, most of all in the magnets Fe and FeSn, at 1.7 and 2.6 times the measured."}, "notes": ["BoltzTraP2 interpolated the bands from 1184 irreducible k-points. The sums over the Fermi surface are at 300 K, without spin–orbit coupling. The plasma frequency is Drude's, unscreened. All electrons are taken to have one mean free path λ, which isn't calculated. Correlations that make electrons heavier are left out."], "values": {"plasma_frequency_eV": 3.82, "rms_fermi_velocity_1e5_m_per_s": 5.25, "resistivity_times_mean_free_path_1e-16_ohm_m2": 18.7, "lowest_plasma_frequency_eV": 2.85, "highest_plasma_frequency_eV": 4.24, "resistivity_times_mean_free_path_along_best_axis_1e-16_ohm_m2": 16.3, "resistivity_times_mean_free_path_along_worst_axis_1e-16_ohm_m2": 26.3}, "structure": {"cell": {"a": 4.312, "b": 12.3, "c": 7.442}, "sites": [["Ba", "4c", 0, 0.0392, 0.25], ["Pd", "4c", 0, 0.7763, 0.25], ["Al", "8f", 0, 0.3079, 0.0638]], "relaxed_in": "r²SCAN", "starting_structure": "a calculated one from the Alexandria database"}, "ground_state": {"method": "r²SCAN", "program": "dft", "energy_above_hull_meV_per_atom": 0, "magnetic_order": "none"}, "notes_on_the_results": {"notes": ["The plasma frequency is 4.24 eV along c, 4.21 along a and 2.85 along b, with a root mean square of 3.82. On their own k-mesh, these sums have 0.50 states per eV and atom at the Fermi level.", "The resistivity times λ is 16.3 × 10⁻¹⁶ Ω m² along c, 16.4 along a and 26.3 along b, with a harmonic mean of 18.7."]}, "run_times": {"this_property": ["r²SCAN single point with band energies (8 atoms, 240 k-points, bands at 83 k-points): 14 s on 4 vCPUs (AMD EPYC).", "r²SCAN single point with band energies, 6 runs (8 atoms, 240 k-points): from 10 s (bands at 320 k-points) to 21 s (bands at 1,184 k-points) on 16 vCPUs (AMD EPYC), summing to 76 s.", "BoltzTraP2, band interpolation and Boltzmann transport, 4 runs (8 atoms, 6 bands): from 4 s (83 irreducible k-points) to 8 s (1,184 irreducible k-points) on 4 vCPUs (AMD EPYC), summing to 22 s.", "Together these used 23 vCPU-minutes."]}}